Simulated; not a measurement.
{"formula": "SrAu", "space_group": "Cmcm", "property": "electric field gradients and quadrupole couplings", "method": {"name": "r²SCAN", "program": "dft", "known_error": "These runs use's own PAW data, which differ from the ground state's."}, "notes": ["The gradients are for atoms at rest. Vzz is the tensor's principal value of largest size. A coupling is the size of eQVzz/h, for the isotope's tabulated quadrupole moment Q (Stone, IAEA, INDC(NDS)-0833, 2021).", "Spin–orbit coupling is left out, which can move the gradients at and beside Au. In our tests it moved some heavy elements' by next to nothing, and Bi's in Bi₂Se₃ by over half."], "caution": "Some of these results are doubtful; see the notes after them.", "values": {"sites": {"Sr": {"Vzz_1e21_V_per_m2": 1.32, "asymmetry": 0.92, "isotope": "87Sr", "quadrupole_coupling_size_MHz": 9.71, "highest_NQR_line_MHz": 1.5}, "Au": {"Vzz_1e21_V_per_m2": 12.6, "asymmetry": 0.57, "Vzz_axis": "along a", "isotope": "197Au", "quadrupole_coupling_size_MHz": 167, "highest_NQR_line_MHz": 88.0}}}, "structure": {"cell": {"a": 4.309, "b": 11.587, "c": 4.721}, "sites": [["Sr", "4c", 0, 0.1385, 0.25], ["Au", "4c", 0, 0.4229, 0.25]], "relaxed_in": "r²SCAN", "starting_structure": "a calculated one from the Alexandria database"}, "ground_state": {"method": "r²SCAN", "program": "dft", "energy_above_hull_meV_per_atom": 0, "magnetic_order": "none"}, "notes_on_the_results": {"notes": ["By Löwdin's projections in the DFT code, Au's d orbitals hold 9.71 electrons, and dxy + dx²−y² − (dxz + dyz)/2 − dz² is 0.00, with z along the axis of Vzz. These counts move charge from anions to cations, so they compare only between sites with like neighbours, and to about 0.03 electron. A positive imbalance makes Vzz more positive, but uneven p orbitals, which aren't counted, often outweigh it.", "The gradient at Au is less sure than the known error says. Those of linear gold(I) were 11 to 38% too small, and those of square-planar gold(III) up to 1.9 mm/s off, most of all where the measured one is near zero.", "At Sr, a coarser mesh of k-points may change the gradient by up to a quarter, or by 0.04 × 10²¹ V/m² where it is small.", "Where the asymmetry is near 1, Vzz's sign and axis say little."]}, "run_times": {"this_property": ["r²SCAN single point with electric field gradients (4 atoms, 8,712 k-points): 87 s on 4 vCPUs (Intel Xeon).", "r²SCAN single point with electric field gradients on a coarser k-mesh as a check (4 atoms, 3,600 k-points): 46 s on 4 vCPUs (Intel Xeon).", "r²SCAN single point (4 atoms, 1,920 k-points): 25 s on 4 vCPUs (AMD EPYC).", "Together these used 11 vCPU-minutes."]}}